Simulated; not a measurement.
{"formula": "Mn4Co3Ru", "space_group": "Pmmm", "property": "magnetocrystalline anisotropy and orbital moments", "method": {"name": "r²SCAN with spin–orbit coupling, in the projected form, by second variation, summed by tetrahedra", "program": "dft", "known_error": "On 20 ferromagnetic metals in our tests, given their measured structures and orders, it had the measured easy direction for 16 and the anisotropy constant within a factor of two for 10, but another order can reverse its sign. r²SCAN has no unique form for spins that can tilt. On 60 random magnets with small cells, in the DFT code but with smearing, older PAW data and coarser k-meshes, the spin–orbit part in its multicollinear form, which we trust less, differed from the projected form's by a median of 21%, and had the other sign for 6. In the projected form, second variation came within 10% of self-consistent runs for 56 of the 58 of those that had both."}, "notes": ["These values belong to the calculated collinear order, which may well not be the real one, and another order would have others.", "The anisotropy is for 0 K, and includes the dipolar energy. We haven't tested the orbital moments against measurements.", "An element's sites are numbered as they come in the structure.", "The remaining notes are on the crystal's structure and ground state.", "r²SCAN puts the magnetic metals Cr, Fe and Co too low in energy beside many of their compounds, so one that has been made can seem unstable, most of all where that element is among its competing phases.", "r²SCAN can give a metal moments that are too large, or that the real one lacks, and can choose the wrong order.", "r²SCAN's large moments on Mn made several metals' volumes over 5% too large in our tests."], "caution": "Some of these results are doubtful; see the notes after them.", "structure": {"cell": {"a": 2.869, "b": 4.099, "c": 8.173}, "sites": [["Mn", "1a", 0, 0, 0], ["Mn", "1c", 0, 0, 0.5], ["Mn", "2r", 0, 0.5, 0.2412], ["Co", "1f", 0.5, 0.5, 0], ["Co", "2s", 0.5, 0, 0.2484], ["Ru", "1h", 0.5, 0.5, 0.5]], "relaxed_in": "r²SCAN", "starting_structure": "a calculated one from the Alexandria database"}, "values": {"anisotropy_constant_MJ_per_m3": 0.044, "anisotropy_energy_meV_per_magnetic_atom": 0.0037, "easy_axis": "a", "hard_axis": "c", "direction_is_clear_of_the_k_point_error": false, "spin_magnetisation_T": 1.86, "orbital_moments_μB": {"spins along a": {"Mn1": 0.008, "Mn2": 0.022, "Mn3": 0.019, "Co1": 0.04, "Co2": 0.032, "Ru": 0.075}, "spins along b": {"Mn1": 0.013, "Mn2": 0.011, "Mn3": 0.019, "Co1": 0.041, "Co2": 0.031, "Ru": 0.07}}}, "ground_state": {"method": "r²SCAN", "program": "dft", "energy_above_hull_meV_per_atom": 88, "magnetic_order": "ferromagnetic"}, "notes_on_the_results": {"notes": ["Spin–orbit coupling is added to the collinear state by second variation. In r²SCAN the spin moments within atomic spheres are Mn1 3.11, Mn2 3.07, Mn3 3.07, Co1 1.40, Co2 1.19, Ru −0.28 μB. The magnetic atoms are taken to be those of Mn1, Mn2, Mn3, Co1 and Co2.", "The easiest direction comes out as a. Spins along b cost 0.0037 meV per magnetic atom more, and along c, the hardest, 0.0220. The barrier between the first two is K = 0.044 MJ/m³, to within about 0.024 from the k-points and how they are summed. K is too near its error, so which direction is easier isn't settled.", "In meV per magnetic atom, the energy along b less that along a is made of +0.0006 from spin–orbit coupling in second variation with smearing, +0.0002 from removing the smearing and +0.0029 from the dipolar fields between the atoms (without a sample's shape). Half the change in each element's spin–orbit energy is Mn −0.0142, Co −0.0111, Ru +0.0243. That splits what two elements cause together equally between them, and would add up to the first part if second order were exact.", "Orbital moments are means over a site's atoms, projected on orthogonalised (Löwdin) atomic orbitals, in second variation, and positive where parallel to the atom's spin.", "The anisotropy field 2|K|/M would be 0.059 T and the hardness 0.13, but no field, magnetic hardness or energy product is given as a value, since K's sign isn't settled.", "The elements' parts nearly cancel, so second variation may be far off a self-consistent result.", "The dipolar part is summed over the spin density of the run without spin–orbit coupling. It leaves out each atom's field on itself, taking an atom to be all the points that lie nearest to it.", "In its projected form, r²SCAN sees the spin density only along the direction that is being tested, so a tilt of the spins away from that direction has no exchange field.", "The finest k-mesh has 15,795 points. The directions' energies are summed on it by tetrahedra, which have no smearing but converge more slowly with the k-mesh. The density, the spin and orbital moments and the elements' shares have a Gaussian smearing of 0.1 eV. The PAW data and the cutoff, of 561 eV, are the defaults of the DFT code."]}, "run_times": {"this_property": ["r²SCAN single point (8 atoms, 585 k-points, spin-polarised): 2.0 min on 4 vCPUs (Intel Xeon).", "NumPy and SciPy, dipolar sum over the spin density: 6 s on 4 vCPUs (Intel Xeon).", "r²SCAN single point with force-theorem magnetic anisotropy, continued from the converged state, 2 runs (8 atoms, 585 k-points, spin-polarised): 18 min (4,680-point k-mesh for the non-self-consistent bands) and 37 min (15,795-point k-mesh for the non-self-consistent bands) on 4 vCPUs (Intel Xeon).", "Together these used 3.8 vCPU-hours."]}}